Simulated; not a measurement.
{"about": "The threshold displacement energy is the least kinetic energy that one atom of a crystal has to be given for a defect to be left behind. It decides which ions and electrons damage the crystal in plasma etching, ion implantation and electron microscopy, and it depends strongly on the direction of the kick.", "case": "C, bonded to 4 Si, in SiC (4H structure), kicked in one direction (random direction 3, along [−0.03 −0.97 1 0.8], 57° from pointing at a bonded neighbour)", "series": ["Displacing C, bonded to 4 Si, in SiC (4H structure), as the kick's direction (indexed in hexagonal axes) changes", "Displacing an atom X, bonded to 4 A, in crystals AX of the 4H structure, with the kick's direction fixed (random direction 3, along [−0.03 −0.97 1 0.8], 57° from pointing at a bonded neighbour), as the crystal changes"], "method": "Born–Oppenheimer molecular dynamics in r²SCAN, in VASP (plane waves to 400 eV, the PAW files Si_GW, C_GW_new, the Γ point alone, no spin, and Gaussian smearing of 0.1 eV), in a cell of 192 atoms at the lattice constants of r²SCAN. One atom of the relaxed crystal is given the kick, and our own velocity Verlet integrator moves the atoms on VASP's forces. Friction on the half of the atoms that lie farthest from the kick stands in for the rest of the crystal. A trajectory ends once every atom is back on a site of its own element, though not necessarily its first one, or once the damage has stopped changing. What is left is then relaxed, and counts as damage if an atom is still out of place and the cell lies over 0.5 eV above the perfect one. The kick is raised in strides of 20%, or more while no atom gets far, and the first stride that leaves damage is halved. Where an atom first went over 1.8 bonds and came back, at under two thirds of the threshold, the kicks 9.5% on either side are tried too. Of this element's two sites, the struck one is that with an atom of the other element 3.15 Å away along c.", "limits": "The nuclei are classical and start at rest, with no thermal or zero-point motion, which would blur the threshold. The electrons stay in their lowest state without spin, so excited states and doping play no part. The cell as a whole is neutral, though a vacancy and an interstitial in it can take opposite charges. Damage counts as lasting if it's still there at the end, however small the barrier to its healing, so much of it may not survive at room temperature. A stronger kick doesn't always leave more damage, and a narrow window of damage can be missed between the kicks that were tried, or below them.", "tests_of_the_method": "The cell's size, the friction and the rules for ending a trajectory were tested without DFT, on 180 thresholds in eight classical models of Si, diamond, SiC, GaN, CdTe, quartz and MgO, against longer runs in cells of about 4,000 atoms with no friction, and with the damage relaxed in both. Of the thresholds for any damage, 60% were the same and 86% within 20%, but 8% differed by over a factor of 1.5, and those for a vacancy and an interstitial did about as well. In the same models a search in steps of 9.5% found a lower window of damage in a tenth of the cases, a median 30% lower. The PAW files' errors at short range are from two free atoms' energy in r²SCAN, in VASP at 400 eV, less that with all electrons, in PySCF. Of 24 relaxed vacancy–interstitial pairs that were drawn at random (in Al2O3, AlN, GaAs, Ge, MgO, Si3N4, SiC, SiGe, SiO2), and run for 0.5 ps at about 250 K, 24 lasted. ", "lab_check": "In tetrahedral semiconductors this method passed its check against measurements. It sets r²SCAN's least threshold for a vacancy and an interstitial, over 10 to 16 directions, against one study's least threshold for each atom, as measured by irradiation with electrons: Si in Si, 10.4 against 12.9 eV (−19%, Loferski and Rappaport, Phys. Rev. 111, 432 (1958)); Ge in Ge, 9.52 against 14.5 eV (−34%, Loferski and Rappaport, Phys. Rev. 111, 432 (1958)); C in diamond, 31.1 against 35 eV (−11%, Phys. Rev. B 14, 3690 (1976)); C in SiC (3C), 18 against 21 eV (−14%, Limoge, C. R. Physique 9, 370 (2008)); As in GaAs, 10.4 against 10 eV (+4%, Barry et al., IEEE Trans. Nucl. Sci. 37, 1726 (1990)); P in InP, 10.4 against 8 eV (+30%, Massarani and Bourgoin, Phys. Rev. B 34, 2470 (1986)); Ga in GaN, 23.7 against 19 eV (+25%, IEEE Trans. Nucl. Sci. (2002)). The median error is 19%, against a pass mark of 25%. Of the 13 pairs whose measured values differ by a factor of 1.5 or more, 11 are in the right order, against a mark of 80%, and the error in their log ratios is 32% of those ratios' size, against a mark of 50%. Our rule for an empty site was changed after InP's first results had been seen. That is 7 of the 14 atoms that were planned, and the rest were left out for their cost and their little use in chips. Indium in InP wasn't among them, as its two measurements disagree (3 to 4 eV, and 6.7), but our 10.4 eV is at least 55% over both, and with 6.7 the pairs' order would just miss its mark. Our damage may be among any element and has to last only a picosecond or less, whereas a measurement is put down to one element, and sees only defects that last far longer.", "crystal_in_r²SCAN": {"name": "SiC (4H structure)", "axes_in_which_directions_are_indexed_Å": {"a": [3.077, 0.0, 0.0], "b": [-1.539, 2.665, 0.0], "c": [0.0, 0.0, 10.075]}, "volume_per_atom_Å³": 10.33, "masses_Da": {"Si": 28.08, "C": 12.01}, "shortest_distance_between_the_supercell's_images_Å": 13.7, "the_struck_atom's_bonds_Å": {"Si": [1.88, 1.89, 1.89, 1.89]}, "the_struck_atom's_Bader_charge": -2.74, "mean_Bader_charges": {"Si": 2.74, "C": -2.74}}, "direction": {"name": "random direction 3, along [−0.03 −0.97 1 0.8], 57° from pointing at a bonded neighbour", "unit_vector": [-0.016, -0.546, 0.837], "atoms_near_its_line": [{"element": "Si", "ahead_Å": 0.99, "aside_Å": 1.61}, {"element": "Si", "ahead_Å": 1.04, "aside_Å": 1.57}, {"element": "C", "ahead_Å": 2.58, "aside_Å": 1.7}, {"element": "C", "ahead_Å": 2.62, "aside_Å": 1.63}, {"element": "Si", "ahead_Å": 2.64, "aside_Å": 1.72}, {"element": "C", "ahead_Å": 4.06, "aside_Å": 1.6}, {"element": "Si", "ahead_Å": 4.07, "aside_Å": 1.68}, {"element": "Si", "ahead_Å": 4.12, "aside_Å": 1.56}]}, "threshold_displacement_energy_in_r²SCAN": {"for_any_lasting_damage": {"eV": 21.6, "between_eV": [20.6, 22.6]}, "for_a_vacancy_and_an_interstitial": {"eV": 21.6, "between_eV": [20.6, 22.6]}, "about": "Each is the middle of the two kicks that it lies between. The second needs an empty site: one that is left over when as many sites as possible are each given an atom of their own, within 0.8 of their shortest bond, or 0.65 for an atom of another element that has a nearer site. The second is usually sought up to three times the first, or 153 eV. The first also counts switched bonds and swapped atoms, if they cost over 0.5 eV. Either counts damage among any of the crystal's elements, and not only the struck one."}, "kicks_tried_in_r²SCAN": [{"kick_eV": 11.9, "outcome": "no damage: the crystal healed", "farthest_move_of_the_struck_atom_Å": 1.6, "most_kinetic_energy_of_another_atom_eV": 1.6, "fs": 80, "steps": 50, "drift_in_energy_as_percent_of_the_kick": 0.7}, {"kick_eV": 14.3, "outcome": "no damage: the crystal healed", "farthest_move_of_the_struck_atom_Å": 1.9, "most_kinetic_energy_of_another_atom_eV": 2.1, "fs": 70, "steps": 47, "drift_in_energy_as_percent_of_the_kick": 0.4}, {"kick_eV": 17.2, "outcome": "no damage: the crystal healed", "farthest_move_of_the_struck_atom_Å": 2.5, "most_kinetic_energy_of_another_atom_eV": 1.9, "fs": 143, "steps": 75, "drift_in_energy_as_percent_of_the_kick": 0.6}, {"kick_eV": 20.6, "outcome": "no damage: the crystal healed", "farthest_move_of_the_struck_atom_Å": 3.27, "most_kinetic_energy_of_another_atom_eV": 2.5, "fs": 154, "steps": 94, "drift_in_energy_as_percent_of_the_kick": -0.1}, {"kick_eV": 22.6, "outcome": "damage (empty sites: 1 C; atoms between sites or sharing one: 2 C)", "farthest_move_of_the_struck_atom_Å": 4.37, "most_kinetic_energy_of_another_atom_eV": 1.1, "stored_energy_eV": 11.73, "fs": 485, "steps": 192, "drift_in_energy_as_percent_of_the_kick": -0.1}, {"kick_eV": 24.8, "outcome": "damage (empty sites: 1 C; atoms between sites or sharing one: 2 C)", "farthest_move_of_the_struck_atom_Å": 5.16, "most_kinetic_energy_of_another_atom_eV": 1.1, "stored_energy_eV": 11.79, "fs": 346, "steps": 148, "drift_in_energy_as_percent_of_the_kick": 0.3}], "course_of_the_weakest_damaging_kick_in_r²SCAN": {"kick_eV": 22.6, "columns": ["fs", "the struck atom's distance from its site, Å", "its kinetic energy, eV", "the cell's potential energy, eV"], "rows": [[2.36, 0.44, 20.51, 2.09], [3.55, 0.65, 18.52, 4.06], [4.78, 0.86, 16.48, 6.02], [7.43, 1.27, 13.26, 8.85], [11.18, 1.78, 10.07, 11.62], [16.42, 2.38, 6.36, 14.96], [24.24, 3.04, 3.47, 16.62], [37.08, 3.74, 1.27, 19.22], [54.68, 4.28, 0.07, 18.89], [82.63, 4.1, 0.13, 17.65], [121.73, 4.11, 0.43, 17.19], [182.28, 4.15, 0.71, 15.79], [272.11, 3.8, 0.08, 15.32], [407.2, 3.68, 0.09, 13.94]], "highest_potential_energy": {"eV": 19.57, "as_percent_of_the_kick": 87, "fs": 39.3, "the_struck_atom's_distance_from_its_site_Å": 3.83}, "most_kinetic_energy_of_another_atom": {"element": "C", "eV": 1.09, "fs": 130.3}, "closest_approaches_Å": {"C–C": 1.2, "C–Si": 1.57, "Si–Si": 2.49}, "error_of_the_PAW_files_for_two_free_atoms_that_close_as_percent_of_the_kick": {"C–C": 0.1, "C–Si": 0.0}}, "what_it_leaves_in_r²SCAN": {"kick_eV": 22.6, "the_struck_atom_ends": "sharing a site of C with an atom of C, 3.7 Å from its start", "empty_sites": [{"element": "C", "from_the_struck_atom's_site_Å": 0.0}], "atoms_out_of_place": 2, "those_atoms": [{"atom": "the struck C (number 4)", "moved_Å": 3.7, "nearest_site": "C", "from_that_site_Å": 0.77, "from_the_nearest_empty_site_or_its_periodic_image_Å": 3.7, "shares_that_site_with_number": 110, "neighbours_Å": [["C", 1.36], ["Si", 1.78], ["Si", 1.91], ["Si", 2.23]]}, {"atom": "another C (number 110)", "moved_Å": 0.65, "nearest_site": "C", "from_that_site_Å": 0.65, "from_the_nearest_empty_site_or_its_periodic_image_Å": 4.67, "shares_that_site_with_number": 4, "neighbours_Å": [["C", 1.36], ["Si", 1.81], ["Si", 1.92], ["Si", 1.95]]}], "atoms_that_took_a_like_atom's_site": 0, "stored_energy_eV": 11.73, "stored_as_percent_of_the_kick": 52}, "energies_by_method": {"about": "Single points in VASP, without spin, on the r²SCAN structures from the kick of 22.6 eV, each less the perfect cell's energy in the same method. They show how far the methods agree on the energies behind the threshold, and aren't thresholds themselves.", "potential_energy_of_its_highest_frame": {"r²SCAN": {"eV": 19.57}, "PBEsol": {"eV": 18.2, "percent_over_r²SCAN": -7.0}, "RPBE": {"eV": 18.67, "percent_over_r²SCAN": -4.6}, "HSE06": {"eV": 19.96, "percent_over_r²SCAN": 2.0}, "with_other_settings": {"r²SCAN on four k-points": {"eV": 19.65, "percent_over_r²SCAN": 0.4}, "r²SCAN at 900 eV, with the PAW files Si_GW, C_h_GW": {"eV": 19.58, "percent_over_r²SCAN": 0.1}}, "the_methods_agree_on_its_sign": true}, "energy_stored_in_the_relaxed_damage": {"r²SCAN": {"eV": 11.73}, "PBEsol": {"eV": 10.66, "percent_over_r²SCAN": -9.1}, "RPBE": {"eV": 10.94, "percent_over_r²SCAN": -6.8}, "HSE06": {"eV": 11.69, "percent_over_r²SCAN": -0.4}, "with_other_settings": {"r²SCAN on four k-points": {"eV": 11.77, "percent_over_r²SCAN": 0.3}, "r²SCAN at 900 eV, with the PAW files Si_GW, C_h_GW": {"eV": 11.76, "percent_over_r²SCAN": 0.3}}, "the_methods_agree_on_its_sign": true}, "spin": "In r²SCAN, a start from parallel moments on the atoms around the damage finds no lower state with spin."}, "projectiles_from_r²SCAN's_threshold_for_any_damage": {"about": "The least energy with which each could hand a free atom of this element 21.6 eV, in one head-on collision. These aren't a real ion's thresholds: it loses energy on its way in and pushes on several atoms at once, but in a compound can hand on more by way of another element's atom.", "ions_eV": {"H": 75.6, "He": 28.8, "B": 21.7, "F": 22.8, "Ar": 30.4, "As": 45.3, "Xe": 70.3}, "electron_keV": 107.0}, "structures": {"about": "Lengths are in Å, positions are Cartesian, and atoms are counted from 0.", "primitive_cell": {"symbols": ["Si", "Si", "Si", "Si", "C", "C", "C", "C"], "cell": [[3.0771, 0.0, 0.0], [-1.5386, 2.6649, 0.0], [0.0, 0.0, 10.075]], "positions": [[1.5386, 2.6649, 10.0748], [0.0, 0.0, 5.0373], [0.0, 1.7766, 2.519], [1.5386, 0.8883, 7.5565], [0.0, 0.0, 1.8881], [0.0, 0.0, 6.9256], [0.0, 1.7766, 4.4136], [1.5386, 0.8883, 9.4511]]}, "struck_atom_of_the_primitive_cell": 4, "supercell_in_primitive_vectors": [[-3, 0, 1], [3, 0, 1], [5, 4, 0]], "struck_atom_of_the_supercell": {"number": 4, "starts_at": [-6.155, 0.0, 11.963]}, "supercell_after_the_kick_of_22.6_eV": {"symbols": ["Si", "Si", "Si", "Si", "C", "C", "C", "C", "Si", "Si", "Si", "Si", "C", "C", "C", "C", "Si", "Si", "Si", "Si", "C", "C", "C", "C", "Si", "Si", "Si", "Si", "C", "C", "C", "C", "Si", "Si", "Si", "Si", "C", "C", "C", "C", "Si", "Si", "Si", "Si", "C", "C", "C", "C", "Si", "Si", "Si", "Si", "C", "C", "C", "C", "Si", "Si", "Si", "Si", "C", "C", "C", "C", "Si", "Si", "Si", "Si", "C", "C", "C", "C", "Si", "Si", "Si", "Si", "C", "C", "C", "C", "Si", "Si", "Si", "Si", "C", "C", "C", "C", "Si", "Si", "Si", "Si", "C", "C", "C", "C", "Si", "Si", "Si", "Si", "C", "C", "C", "C", "Si", "Si", "Si", "Si", "C", "C", "C", "C", "Si", "Si", "Si", "Si", "C", "C", "C", "C", "Si", "Si", "Si", "Si", "C", "C", "C", "C", "Si", "Si", "Si", "Si", "C", "C", "C", "C", "Si", "Si", "Si", "Si", "C", "C", "C", "C", "Si", "Si", "Si", "Si", "C", "C", "C", "C", "Si", "Si", "Si", "Si", "C", "C", "C", "C", "Si", "Si", "Si", "Si", "C", "C", "C", "C", "Si", "Si", "Si", "Si", "C", "C", "C", "C", "Si", "Si", "Si", "Si", "C", "C", "C", "C", "Si", "Si", "Si", "Si", "C", "C", "C", "C"], "cell": [[-9.2314, 0.0, 10.075], [9.2314, 0.0, 10.075], [9.2314, 10.6595, 0.0]], "positions": [[-4.62, 2.66, 20.15], [-6.13, 0.0, 15.13], [-6.16, 1.78, 12.37], [-4.6, 0.89, 17.64], [-5.82, -2.9, 14.25], [-6.15, 0.01, 17.01], [-6.16, 1.73, 14.38], [-4.61, 0.89, 19.53], [-1.54, 2.67, 20.15], [-3.01, 0.08, 15.14], [-3.1, 1.77, 12.59], [-1.52, 0.9, 17.65], [-3.21, -0.02, 11.98], [-3.05, 0.02, 17.03], [-3.05, 1.82, 14.48], [-1.52, 0.89, 19.55], [-3.09, 5.33, 20.15], [-4.62, 2.65, 15.06], [-4.62, 4.46, 12.59], [-3.08, 3.55, 17.62], [-4.59, 2.71, 11.94], [-4.62, 2.66, 16.97], [-4.63, 4.44, 14.48], [-3.08, 3.55, 19.52], [1.54, 2.66, 10.07], [-0.01, 0.0, 5.05], [0.02, 1.77, 2.51], [1.54, 0.89, 7.56], [0.14, -0.01, 1.91], [0.0, 0.0, 6.93], [0.0, 1.77, 4.4], [1.53, 0.88, 9.45], [1.51, 2.7, 20.13], [0.0, -0.02, 15.11], [-0.01, 1.76, 12.59], [1.54, 0.89, 17.63], [-0.04, -0.01, 11.96], [0.0, 0.0, 17.0], [-0.02, 1.74, 14.48], [1.52, 0.93, 19.5], [-0.01, 5.34, 20.15], [-1.53, 2.68, 15.11], [-1.55, 4.43, 12.59], [-0.01, 3.55, 17.63], [-1.55, 2.65, 11.96], [-1.54, 2.67, 17.0], [-1.56, 4.44, 14.49], [-0.02, 3.58, 19.52], [-1.55, 8.0, 20.15], [-3.09, 5.33, 15.11], [-3.08, 7.12, 12.6], [-1.55, 6.22, 17.63], [-3.08, 5.34, 11.96], [-3.09, 5.33, 17.0], [-3.11, 7.11, 14.49], [-1.55, 6.23, 19.53], [4.64, 2.7, 20.13], [3.08, -0.01, 15.11], [3.07, 1.77, 12.59], [4.63, 0.9, 17.62], [3.08, 0.0, 11.96], [3.08, 0.01, 17.0], [3.08, 1.76, 14.49], [4.64, 0.94, 19.5], [3.08, 5.34, 20.15], [1.51, 2.6, 15.11], [1.53, 4.41, 12.6], [3.08, 3.53, 17.65], [1.53, 2.64, 11.96], [1.53, 2.66, 17.0], [1.47, 4.32, 14.5], [3.08, 3.56, 19.54], [1.54, 8.0, 20.15], [-0.03, 5.3, 15.11], [-0.01, 7.08, 12.6], [1.53, 6.2, 17.64], [0.0, 5.31, 11.97], [-0.01, 5.33, 17.0], [-0.1, 7.08, 14.49], [1.53, 6.22, 19.53], [-0.01, 10.66, 20.15], [-1.6, 7.99, 15.12], [-1.48, 9.77, 12.6], [-0.01, 8.88, 17.64], [-1.53, 7.99, 11.97], [-1.55, 8.0, 17.01], [-1.54, 9.77, 14.49], [0.0, 8.88, 19.52], [7.7, 2.67, 20.15], [6.16, 0.0, 15.11], [6.16, 1.77, 12.59], [7.69, 0.89, 17.64], [6.19, 0.0, 11.97], [6.16, 0.0, 16.99], [6.16, 1.78, 14.49], [7.68, 0.89, 19.54], [6.16, 5.34, 20.15], [4.62, 2.65, 15.11], [4.61, 4.43, 12.59], [6.16, 3.56, 17.63], [4.62, 2.65, 11.96], [4.62, 2.67, 17.0], [4.6, 4.44, 14.49], [6.17, 3.58, 19.51], [4.62, 8.0, 20.15], [2.99, 5.12, 15.19], [3.0, 7.07, 12.51], [4.62, 6.21, 17.63], [3.07, 5.28, 11.93], [3.07, 5.3, 17.04], [2.6, 6.68, 14.35], [4.62, 6.22, 19.53], [3.08, 10.66, 20.15], [1.38, 7.99, 15.13], [1.74, 9.66, 12.68], [3.08, 8.89, 17.62], [1.5, 7.97, 11.94], [1.54, 7.97, 16.99], [1.54, 9.75, 14.55], [3.07, 8.88, 19.52], [9.24, 5.33, 20.15], [7.7, 2.66, 15.11], [7.7, 4.43, 12.6], [9.24, 3.55, 17.62], [7.71, 2.65, 11.96], [7.7, 2.66, 17.0], [7.69, 4.44, 14.49], [9.24, 3.55, 19.52], [7.71, 8.0, 20.16], [6.15, 5.33, 15.12], [6.17, 7.08, 12.59], [7.7, 6.22, 17.63], [6.16, 5.31, 11.97], [6.16, 5.33, 17.0], [6.21, 7.11, 14.49], [7.7, 6.23, 19.53], [6.17, 10.67, 20.16], [4.86, 8.17, 15.21], [4.44, 9.62, 12.73], [6.19, 8.9, 17.67], [4.64, 7.91, 11.94], [4.64, 8.0, 17.04], [4.72, 9.89, 14.57], [6.17, 8.89, 19.55], [12.31, 5.32, 20.13], [10.78, 2.64, 15.07], [10.77, 4.46, 12.59], [12.31, 3.55, 17.61], [10.74, 2.71, 11.93], [10.78, 2.65, 16.97], [10.77, 4.44, 14.48], [12.31, 3.54, 19.51], [10.77, 8.02, 20.15], [9.23, 5.33, 15.11], [9.23, 7.12, 12.6], [10.78, 6.22, 17.63], [9.22, 5.34, 11.97], [9.24, 5.33, 17.0], [9.26, 7.11, 14.5], [10.78, 6.23, 19.53], [9.26, 10.66, 20.17], [7.74, 8.0, 15.12], [7.63, 9.77, 12.6], [9.24, 8.89, 17.64], [7.69, 7.99, 11.97], [7.71, 8.0, 17.01], [7.7, 9.77, 14.49], [9.24, 8.9, 19.53], [13.85, 8.01, 20.15], [12.3, 5.33, 15.11], [12.31, 7.12, 12.59], [13.84, 6.22, 17.63], [12.31, 5.35, 11.96], [12.31, 5.33, 16.99], [12.31, 7.11, 14.49], [13.84, 6.23, 19.52], [12.31, 10.87, 20.22], [10.79, 8.0, 15.12], [10.76, 9.77, 12.59], [12.31, 8.92, 17.68], [10.77, 8.0, 11.96], [10.79, 8.01, 17.02], [10.78, 9.77, 14.49], [12.31, 8.98, 19.62], [15.36, 10.67, 20.17], [13.83, 8.0, 15.12], [13.86, 9.77, 12.59], [15.38, 8.89, 17.64], [13.85, 8.0, 11.96], [13.84, 8.01, 17.02], [13.85, 9.77, 14.49], [15.38, 8.9, 19.53]]}}, "run_times": ["r²SCAN relaxation of the crystal's own cell in VASP (8 atoms): 116 s on 16 vCPUs (AMD EPYC).", "r²SCAN relaxation in VASP (192 atoms): 622 s on 32 vCPUs (AMD EPYC).", "a leg of a r²SCAN trajectory in VASP, 11 runs (192 atoms): 338 to 3,697 s each on 32 vCPUs (AMD EPYC, Intel Xeon).", "r²SCAN relaxation after a trajectory, in VASP, 2 runs (192 atoms): 606 to 609 s each on 32 vCPUs (AMD EPYC).", "single points in VASP (r²SCAN, PBEsol, RPBE), 3 runs (192 atoms): 182 to 808 s each on 32 vCPUs (AMD EPYC, Intel Xeon).", "single point in VASP (r²SCAN), 7 runs (192 atoms): 260 to 1,169 s each on 32 vCPUs (AMD EPYC, Intel Xeon).", "single points in VASP (r²SCAN, HSE06), 3 runs (192 atoms): 821 to 1,341 s each on 32 vCPUs (AMD EPYC).", "r²SCAN single point in VASP, with Bader's charges by critic2 (192 atoms): 201 s on 32 vCPUs (AMD EPYC)."]}